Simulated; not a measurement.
{"formula": "SrYAuSe3", "space_group": "Pnma", "property": "relaxed structure and formation energy", "method": {"name": "r²SCAN+rVV10", "program": "dft"}, "notes": ["A learned potential took the relaxation's first steps, and DFT finished it. No distortion of lower symmetry was looked for, except any that an order of spins or orbitals brings, so the crystal may be unstable against one.", "The values with spin–orbit coupling rest on a further run, with no atom moved. All the others leave it out.", "The hull is built from a list of measured and predicted phases of these elements, in the same method. Most of those were relaxed by a learned potential and then loosely by DFT, which in a few left the potential's cell as it was.", "In our tests the cohesive energies of 22 transition metals missed by 0.4 eV per atom on average, and a compound carries its elements' errors in proportion.", "A label such as Se1 counts that element's sites, in the structure's order.", "The formation energy is relative to fcc Sr (ferromagnetic in r²SCAN+rVV10, unlike the real metal; the moments lower that metal by about 8 meV per Sr atom), hcp Y (ferromagnetic in r²SCAN+rVV10, unlike the real metal; the moments lower that metal by about 40 meV per Y atom), fcc Au and trigonal Se.", "Our list of phases has no other structure of this formula, so none was compared.", "The gap in r²SCAN+rVV10 is typically 20 to 30% too narrow, by our tests."], "values": {"formation_energy_eV_per_atom": -1.694, "energy_above_hull_meV_per_atom": 50, "cohesive_energy_eV_per_atom": 4.73, "band_gap_eV": 1.55, "gap_is_direct": true, "least_direct_gap_eV": 1.55, "density_g_per_cm3": 6.75, "volume_Å3_per_atom": 25.03, "magnetic_order": "none", "formation_energy_with_spin_orbit_eV_per_atom": -1.691, "band_gap_with_spin_orbit_eV": 1.48, "least_direct_gap_with_spin_orbit_eV": 1.48, "dimensions_of_bonding": 3, "is_polar": false, "nearest_neighbours_Å": {"Au–Se": 2.56, "Y–Se": 2.9, "Sr–Se": 3.1}, "neighbours": {"Sr": "8 Se at 3.10 to 3.78 Å and 2 Au at 3.54 Å", "Y": "6 Se at 2.90 to 2.94 Å and 4 Au (2 at 3.33 and 2 at 3.46 Å) [YSe₆ octahedron, angles 84 to 97°]", "Au": "4 Se (1 at 2.56, 1 at 2.60 and 2 at 2.66 Å) and 4 Y (2 at 3.33 and 2 at 3.46 Å) [AuSe₄ tetrahedron, angles 102 to 114°]", "Se1": "1 Au at 2.56 Å, 2 Y at 2.90 Å and 3 Sr (2 at 3.24 and 1 at 3.78 Å)", "Se2": "2 Au at 2.66 Å, 2 Y at 2.92 and 2.94 Å and 2 Sr at 3.10 Å", "Se3": "1 Au at 2.60 Å, 2 Y at 2.91 Å and 3 Sr (2 at 3.23 and 1 at 3.40 Å)"}, "lowest_mixture_of_other_formulas": [{"formula": "SrY2Se4", "space_group": "Pnma", "share_of_atoms": 0.583, "formation_energy_eV_per_atom": -2.282, "structure_is_from": "the Materials Project"}, {"formula": "AuSe", "space_group": "C2/m", "share_of_atoms": 0.167, "formation_energy_eV_per_atom": -0.088, "structure_is_from": "the Materials Project"}, {"formula": "SrSe", "space_group": "Fm-3m", "share_of_atoms": 0.167, "formation_energy_eV_per_atom": -2.388, "structure_is_from": "the Materials Project"}, {"formula": "Au", "share_of_atoms": 0.083}], "energy_above_that_mixture_meV_per_atom": 50}, "structure": {"cell": {"a": 10.632, "b": 4.12, "c": 13.716}, "sites": [["Sr", "4c", 0.2377, 0.25, 0.0075], ["Y", "4c", 0.4891, 0.25, 0.2473], ["Au", "4c", 0.254, 0.25, 0.717], ["Se", "4c", 0.0626, 0.25, 0.604], ["Se", "4c", 0.2398, 0.25, 0.3394], ["Se", "4c", 0.4553, 0.25, 0.6095]], "relaxed_in": "r²SCAN+rVV10", "before_relaxation": {"source": "a calculated one from the Open Quantum Materials Database", "space_group": "Pnma", "cell": {"a": 10.729, "b": 4.146, "c": 13.78}, "sites": [["Sr", "4c", 0.2338, 0.25, 0.008], ["Y", "4c", 0.484, 0.25, 0.2471], ["Au", "4c", 0.2562, 0.25, 0.7169], ["Se", "4c", 0.0653, 0.25, 0.6027], ["Se", "4c", 0.2344, 0.25, 0.3404], ["Se", "4c", 0.4595, 0.25, 0.6096]]}}, "notes_on_the_results": {"notes": ["Through its 8 Se, Sr shares faces with 2 Sr, edges with 4 Sr, 6 Y and 3 Au, and corners with 4 Y and 4 Au. Through its 6 Se, Y shares edges with 6 Sr, 2 Y and 4 Au, and corners with 4 Sr and 2 Y (Y–Se–Y 130°). Through its 4 Se, Au shares edges with 3 Sr and 4 Y, and corners with 4 Sr and 2 Au (Au–Se–Au 102°).", "No moments survive from a start with parallel spins.", "The band gap is direct, at Γ."], "on_the_method": {"known_error": "On compounds with a large volume per atom in our tests, it missed measured formation enthalpies by 0.06 eV per atom and volumes by 1.7% on average. Its competing phases and elements may have used any of our builds. Put on one zero, their energies agreed within 0.13 meV per atom in nine of ten, but about one magnetic run in fifty ended in another state."}}, "run_times": {"relaxation_and_ground_state": ["The learned potential PET-MAD, first guess at the structure, which DFT may not use (24 atoms): 10 s on 4 vCPUs (AMD EPYC).", "r²SCAN+rVV10 single point, 2 runs (24 atoms): 19 s (72 k-points) and 24 s (20 k-points, spin-polarised) on 16 vCPUs (Intel Xeon).", "r²SCAN+rVV10 single point (24 atoms, 12 k-points): 17 s on 4 vCPUs (Intel Xeon).", "r²SCAN+rVV10 relaxation (24 atoms, 20 k-points, 6 steps): 22 s on 16 vCPUs (Intel Xeon).", "r²SCAN+rVV10 single point with band energies (24 atoms, 20 k-points, bands at 36 k-points): 35 s on 16 vCPUs (Intel Xeon).", "r²SCAN+rVV10 single point with band energies (24 atoms, 20 k-points, bands at 4 k-points): 23 s on 4 vCPUs (Intel Xeon).", "r²SCAN+rVV10+SOC single point with band energies (24 atoms, 12 k-points, bands at 9 k-points): 34 s on 16 vCPUs (Intel Xeon).", "Together these used 39 vCPU-minutes."]}}